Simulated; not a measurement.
{"step": "Al(C2H5)3Cl* → Al(C2H5)2Cl* + C2H5*", "face": "Al₃Sc(111)", "about": "Part of a network of reactions for the thermal atomic layer deposition of Al3Sc on itself. The slab was cut from the crystal at rev-vdW-DF2's lattice (a = 4.094 Å), and is 7.3 Å thick, with its lowest 50% of atoms held and Al and Sc outermost. In rev-vdW-DF2 it had the lowest surface energy of 9 endings of 5 low-index faces that aren't polar, each in its smallest cell, at chemical potentials midway between those of the film's equilibria with its two neighbouring solids. In rev-vdW-DF2's tests of this slab with Cl, CO and an adatom, a finer k-mesh than the energies' moved an energy of adsorption by up to 0.03 eV (2.3%), a wider cell (where the site was the same) by 0.04 eV (2.8%), and more held layers by 0.11 eV (7.6%), where the percentages are of those energies' mean size.", "method": "Plane-wave PAW DFT in our DFT code. rev-vdW-DF2 made the structures and vibrations, from starts that learned potentials proposed, and r²SCAN+rVV10, optB88-vdW and RPBE are single points on those structures. optB88-vdW is close kin to rev-vdW-DF2, so their agreement shows little, and RPBE has no dispersion, so it binds large fragments too weakly. A star marks what is adsorbed. Each fragment is alone in its cell on a clean face, where a film that grows is crowded and rough. Energies are electronic, with no zero-point energy unless they say so. The slab is Al48Sc16, with its lowest 32 atoms held, in a cell of 1.16 nm² by 27.5 Å, with a dipole correction. Its k-mesh is 2×2 shifted for structures and 3×3 shifted for energies, which are extrapolated from a Gaussian smearing of 0.2 eV. Each energy had a search for lower electronic states. rev-vdW-DF2's also tested for a magnet, and the other methods have spin only where it found one. Wavenumbers are with the slab held still, so by the reduced mass the stretch of a bond to one of its atoms is too low, by up to about half where that atom is much the lighter. Reactants and products are each at their lowest found, and apart, from runs that aren't among those timed here. Atoms count as bonded within 1.22 times the sum of their covalent radii plus 0.1 Å, and hollows of different stacking aren't told apart.", "search": "The learned potential PET-MAD began 18 scans and 40 guesses with the bonds half made, and refined the lowest, which it also tried at 24 other places. Another learned potential climbed from 32 copies of the lowest tops. DFT tried 4 of the lowest paths, and a lower one may exist. Moves between sites and conformers are taken to be faster than the step. One calculator jumped between all these structures, which is the likely cause of any warning on its trajectory's energy.", "known_errors": ["Against 15 barriers of small molecules on Ru, Rh, Ir and NiAl, derived from measurements (three are those of functionals that match molecular beams, one of them RPBE), the mean absolute error was 0.41 eV (46% of the mean size) in rev-vdW-DF2, 0.50 (55%) in r²SCAN+rVV10, 0.35 (39%) in optB88-vdW and 0.16 (18%) in RPBE. On average rev-vdW-DF2 put the 7 from the gas 0.56 eV (77%) too low, the 5 splittings on the surface 0.29 eV (31%) too low and the 3 recombinations 0.28 eV (22%) too high. In rev-vdW-DF2, 29 differences between them of over 0.2 eV (0.87 on average) were 58% off, and 86% had the right sign. So rev-vdW-DF2 missed our pass mark (0.2 eV and 25%, with differences under 50% off and 85% right in sign). RPBE met it. Trends between faces are barely tested. No measured case had a halogen, a precursor or a large ligand, or was on Mo or a silicide.", "In all 26 whole reactions that were checked against tabulated enthalpies (of metal halides, carbonyls and RuO₄), all four methods put the way from the gaseous precursor to the film too far uphill, by a mean 1.6 to 1.9 eV a molecule (47% to 57% of the mean size). Their spread doesn't show this error, and how it's shared among the steps is unknown.", "A random 162 steps were searched again on PET-MAD alone, about three times as hard and from another seed. In rev-vdW-DF2 its top was over 0.1 eV lower (about 14% of a typical barrier) in 24, and that much higher in 11. Only 10 of the lower ones were converged saddles that lead to the products, and those were at most 0.5 eV lower.", "As a test of the program alone, VASP made r²SCAN+rVV10 single points on the same structures for 1099 steps of smaller fragments without spin. Its barriers differed from our DFT code's by a mean 0.004 eV (0.6% of their mean size), and by at most 0.03."], "outcome": "The top is a saddle that was converged on DFT's forces, with a negative curvature along its mode. DFT relaxations from its two sides gave the structures before and after it. Those could stop at 0.05 eV/Å, so either may be a shelf and no true minimum.", "top_above_the_reactants_eV": {"rev-vdW-DF2": 0.43, "r²SCAN+rVV10": 0.38, "optB88-vdW": 0.49, "RPBE": 0.54, "range": "0.16 eV, 35% of their mean size (0.11 eV without RPBE)"}, "reaction_energy_eV": {"rev-vdW-DF2": -0.73, "r²SCAN+rVV10": -0.84, "optB88-vdW": -0.63, "RPBE": -0.46, "range": "0.38 eV, 57% of their mean size (0.21 eV without RPBE)", "signs": "agree"}, "rates": {"about": "By transition-state theory, at kT/h over the highest in free energy of the top and the two sides, with no tunnelling, diffusion or count of equivalent paths. Where two fragments meet, a constant is per site, and is to be multiplied by both coverages. The adsorbate's atoms vibrate harmonically on a rigid slab, with imaginary modes and those under 50 cm⁻¹ raised to that, which understates the entropy of what is loosely bound.", "°C": [200, 300, 400], "forward": {"rev-vdW-DF2_zero_point_change_to_the_top_eV": -0.04, "rev-vdW-DF2_prefactor_over_the_top_at_300_°C_per_s": "2.2e+12", "log10_rate_constant_per_s": {"rev-vdW-DF2": [8.1, 8.8, 9.4], "r²SCAN+rVV10": [8.6, 9.3, 9.8], "optB88-vdW": [7.5, 8.4, 9.0], "RPBE": [6.9, 7.9, 8.6], "range": [1.7, 1.4, 1.2], "range_without_RPBE": [1.1, 0.9, 0.8]}}, "backward": {"rev-vdW-DF2_zero_point_change_to_the_top_eV": 0.0, "rev-vdW-DF2_prefactor_over_the_top_at_300_°C_per_s": "1.8e+13", "log10_rate_constant_per_s": {"rev-vdW-DF2": [0.8, 3.0, 4.6], "r²SCAN+rVV10": [0.3, 2.6, 4.2], "optB88-vdW": [1.4, 3.5, 5.0], "RPBE": [2.6, 4.5, 5.8], "range": [2.3, 1.9, 1.6], "range_without_RPBE": [1.1, 0.9, 0.8]}}}, "in_rev-vdW-DF2": {"apart": {"Al(C2H5)3Cl*": "C to 1 Sc; H to 1 Sc; Cl to 1 Al and 1 Sc", "Al(C2H5)2Cl*": "Al to 2 Al and 1 Sc; Cl to 1 Sc", "C2H5*": "C to 1 Al and 1 Sc; C to 1 Sc"}, "along_the_path": {"before": {"eV_against_the_top_on_the_structures_mesh": -0.35, "parting_Al1–C9_Å": 2.05, "bonded": "C to 1 Sc; H to 1 Sc (×2); Cl to 1 Sc"}, "top": {"eV_against_the_top_on_the_structures_mesh": 0.0, "parting_Al1–C9_Å": 2.29, "bonded": "C to 1 Al and 1 Sc; C to 1 Sc; H to 1 Sc; Cl to 1 Sc"}, "after": {"eV_against_the_top_on_the_structures_mesh": -0.9, "parting_Al1–C9_Å": 3.68, "bonded": "Al to 1 Al and 1 Sc; C to 1 Al and 1 Sc; C to 1 Sc; Cl to 1 Sc"}}, "at_the_top": {"bonds_to_the_slab_Å": {"C9–Al(s)": [2.49], "C9–Sc(s)": [2.78], "C12–Sc(s)": [2.59], "H13–Sc(s)": [2.27], "Cl23–Sc(s)": [2.66]}, "own_bonds_Å": {"Al1–C2": 1.97, "C2–C5": 1.54, "Al1–C9": 2.29, "C9–C12": 1.51, "Al1–C16": 1.97, "C16–C19": 1.54, "Al1–Cl23": 2.32}, "bader_charge_e": -0.81, "bader_charges_e": {"Al1": 2.24, "C2": -0.66, "C5": 0.03, "C9": -0.72, "C12": -0.07, "C16": -0.66, "C19": 0.03, "Cl23": -0.83}, "work_function_eV": {"clean": 4.43, "with_it": 4.08}, "d_band_centre_of_the_bonded_atoms_when_clean_eV": 1.95, "largest_move_of_a_slab_atom_Å": 0.4, "wavenumbers_cm-1": "308i 21 33 41 59 62 69 86 98 114 118 132 152 159 205 212 224 232 246 260 306 315 509 581 609 620 646 740 817 901 908 935 941 980 983 997 1030 1118 1176 1182 1213 1221 1295 1347 1363 1364 1384 1392 1400 1437 1447 1456 1456 1494 2609 2845 2886 2901 2902 2907 2924 2930 2937 2961 2966 2975 2985 2990 3059", "structure_Å": "Al1 0.00 0.00 3.61; C2 -0.32 -1.91 4.00; H3 -0.61 -2.42 3.07; H4 -1.20 -2.00 4.67; C5 0.89 -2.63 4.62; H6 1.76 -2.62 3.94; H7 1.21 -2.17 5.57; H8 0.66 -3.69 4.84; C9 -1.61 0.60 2.10; H10 -1.55 1.64 2.44; H11 -0.73 0.15 1.60; C12 -2.77 -0.26 2.54; H13 -3.74 0.01 2.04; H14 -2.57 -1.33 2.36; H15 -3.02 -0.17 3.61; C16 0.09 1.54 4.83; H17 -0.87 1.61 5.38; H18 0.85 1.31 5.60; C19 0.42 2.89 4.18; H20 1.38 2.86 3.64; H21 0.49 3.71 4.92; H22 -0.35 3.20 3.45; Cl23 2.03 0.06 2.48; Sc(s) -2.99 -0.58 -0.01; Al(s) -1.61 1.96 0.01; Sc(s) 2.70 -0.61 0.00"}}, "run_times": ["a search for a fragment's poses with the learned potential PET-MAD (87 atoms): 1,037 s on 16 vCPUs (Intel Xeon).", "a search for a step's saddles with the learned potential PET-MAD (87 atoms): 1,508 s on 16 vCPUs (AMD EPYC).", "rev-vdW-DF2 search for a saddle and its ends in our DFT code, with the learned potential PET-MAD choosing the steps, 2 runs (87 atoms): 896 to 3,231 s each on 16 vCPUs (Intel Xeon).", "rev-vdW-DF2 relaxation of a slab in our DFT code (64 atoms): 17 s on 16 vCPUs (AMD EPYC).", "rev-vdW-DF2 single point on a slab in our DFT code, with a search for lower electronic states, 3 runs (64 to 87 atoms): 16 to 223 s each on 16 vCPUs (AMD EPYC, Intel Xeon).", "r²SCAN+rVV10 single point on a slab in our DFT code, with a search for lower electronic states, 2 runs (64 to 87 atoms): 87 to 132 s each on 16 vCPUs (AMD EPYC, Intel Xeon).", "optB88-vdW single point on a slab in our DFT code, with a search for lower electronic states, 2 runs (64 to 87 atoms): 23 to 78 s each on 16 vCPUs (AMD EPYC).", "RPBE single point on a slab in our DFT code, with a search for lower electronic states, 2 runs (64 to 87 atoms): 19 to 25 s each on 16 vCPUs (AMD EPYC).", "searches for saddles and their ends with a learned potential, and not DFT (87 atoms): 15 s on one shared H100.", "rev-vdW-DF2 force constants of an adsorbate by finite differences in our DFT code, 4 runs (87 atoms): 296 to 548 s each on 16 vCPUs (AMD EPYC, Intel Xeon)."]}